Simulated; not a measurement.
{"formula": "Ga2Si2O7", "space_group": "P2_1/c", "property": "point defect", "of": {"defect": "P on Si's site"}, "method": {"name": "HSE06 supercell at one k-point, with the atoms held where r²SCAN left them after a search in PBEsol, and corrected for its size", "program": "VASP 6.6.1, with our DFT code for the band gap and the permittivities, and pydefect 0.10.1 for the correction"}, "notes": ["Charges from +1 to −1 were calculated, in a supercell of 88 atoms whose images lie 9.9 Å apart. There, at one mean-value k-point, away from Γ, VASP relaxed twelve defect structures with PBEsol, and then, with r²SCAN, the best at each charge that the defect held. A relaxation stops, often at its first step in the second functional, once it is predicted to gain under 4 meV more in the first or 8 meV in the second, and that gain is counted. One that runs out of steps may have up to 50 meV left. The size correction (after Kumagai and Oba) uses a static permittivity of 6.6 to 10.4 by axis.", "Only the nearest neighbours are listed, so longer bonds may be left out.", "The remaining notes are on the crystal's structure and ground state.", "The gap in r²SCAN is typically 20 to 30% too narrow, by our tests."], "caution": "Some of these results are doubtful; see the notes after them.", "values": {"host_band_gap_eV": 5.83, "stable_charges": null, "transition_levels": [{"charges": "+1/-1", "above_valence_band_eV": null, "below_conduction_band_eV": null}]}, "structure": {"cell": {"a": 4.74, "b": 9.414, "c": 5.525, "beta": 102.31}, "sites": [["Ga", "4e", 0.3486, 0.1823, 0.6462], ["Si", "4e", 0.152, 0.6014, 0.3321], ["O", "2a", 0, 0, 0], ["O", "4e", 0.1029, 0.2091, 0.3102], ["O", "4e", 0.2991, 0.5085, 0.1506], ["O", "4e", 0.4044, 0.7018, 0.502]], "relaxed_in": "r²SCAN", "starting_structure": "a calculated one from the Alexandria database"}, "ground_state": {"method": "r²SCAN", "program": "our DFT code", "energy_above_hull_meV_per_atom": 32, "magnetic_order": "none"}, "notes_on_the_results": {"notes": ["VASP then ran HSE06 on three of the defect's structures and on the perfect cell, with the atoms held. Those are the states that were stable in r²SCAN or might become so, and the hybrid hasn't tested any other charge. The valence-band top is the perfect cell's highest level, moved by r²SCAN's step from its k-point to the true top, and the gap of 5.8 eV is HSE06's by our DFT code.", "As the Fermi level rises through the gap, the defect's charge seems to go from +1 to −1. (+1/−1) isn't settled: at a charge of 0, the study in r²SCAN, with self-interaction taken out, traps its electron, and the hybrid binds it less than that study does, and by under 0.6 eV if at all, on a structure from that study. Whatever that state's energy, the charges +1 and −1 cross 5.55 eV above the valence-band top and 0.28 eV below the conduction-band bottom, so the donor level is at least that deep. The charge of −1 may not be stable at all, since the state at a charge of 0 may lie lower.", "Counting from the valence-band top, the study from r²SCAN's energies, in the same gap, has (+1/0) at 5.11 eV; (0/−1) unsettled at 5.82 eV. That study's energy at a charge of 0 isn't plain r²SCAN's, whose self-interaction tends to spread a carrier. The trapped electron's energy is taken from its orbital, as calculated in the same structure without that carrier.", "At a charge of +1, it has 4 O at 1.51 to 1.56 Å, where Si had 4 O at 1.60 to 1.65 Å. At a charge of −1, it has 4 O at 1.55 to 1.73 Å, where Si had 4 O at 1.60 to 1.65 Å, and lies 0.3 Å off the site, and one O atom has moved 1.3 Å off its site.", "With self-interaction taken out, the study in r²SCAN traps an electron 0.72 eV from the conduction-band bottom, at a charge of 0. Methods can differ by half an eV or more on such a carrier, even on one structure.", "These further numbers aren't settled. A state at a charge of 0 isn't counted, since a carrier is bound less than in r²SCAN with its self-interaction taken out. If it is counted, then by HSE06's own states, at +1, 0 and −1, (+1/0) lies 0.02 eV inside the conduction band.", "HSE06 often makes so wide a gap too narrow, by a few tenths of an eV or, in the widest, by over 2 eV, so levels may lie further from one edge or both than is given, and one just inside the true gap may be missed.", "The remaining notes are on the crystal's structure and ground state.", "Learned potentials relaxed some other structures of this formula and put them higher, and DFT didn't calculate them, so one may still be lower."], "on_the_method": {"known_error": "Twenty donors' levels were 0.13 eV from measured ones on average, but the eight deeper than 0.1 eV were 0.3 off and the worst 1.2."}}, "run_times": {"this_property": ["Our DFT code, r²SCAN single point (22 atoms, 40 k-points): 8 s on 4 vCPUs (Intel Xeon 6975P-C).", "Our DFT code, HSE06 single point with band energies (22 atoms, 24 k-points, bands at 3 k-points): 76 s on 16 vCPUs (AMD EPYC).", "Our DFT code, r²SCAN single point with band energies (22 atoms, 90 k-points, bands at 4 k-points): 5 s on 16 vCPUs (AMD EPYC).", "Our DFT code, r²SCAN DFPT Γ-point phonons, permittivity and Born charges with their ground state (22 atoms, 40 k-points, further k-points of its own for the field's response): 28 s on 16 vCPUs (AMD EPYC).", "pydefect, finite-size charge corrections, 18 runs: 2 to 3 s each on 4 vCPUs, summing to 44 s.", "Its runs, timed or not, include those on the perfect crystal, and the semilocal search for the defect's structures."]}}